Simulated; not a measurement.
{"property": "core-level binding energies and their shifts (XPS)", "surface": "bare cubic TaN(100), distorted", "species": "C2H4 (ethylene), adsorbed whole. 2 of its C are each bonded to 1 Ta of the surface.", "structure_from": "r²SCAN+rVV10 in our DFT code relaxed it, after a search with a learned potential. It's the lowest structure found in which the adsorbate stays whole, and its reactions, which may lead lower, weren't searched for. In that functional it lies at -1.70 eV from the clean slab and the free adsorbate.", "series": ["Core levels after adsorption of the C2 hydrocarbons on bare cubic TaN(100), distorted, changing the order of the C–C bond"], "slab": "The slab was cut from the bulk crystal, with 3 atomic layers. The lowest is held at the bulk's places. The best arrangements from annealing with the learned potential PET-MAD-S were at most 0.01 eV lower in DFT. Here its cell has 48 Ta, 48 N, 2 C and 4 H in all, on 1.54 nm², which makes 0.65 of the added species per nm². Real cubic TaN has vacancies. This perfect, thin slab distorts, which lifts one top N in four and lowers the energy by about 0.17 eV for each top Ta. That pattern is this cell's, not a measured one, and an adsorbate can change it. The clean face is metastable, as a rearranged form of a slab of 64 atoms lies about 0.9 eV lower in r²SCAN+rVV10.", "definition": "A binding energy is the energy that takes one electron out of that atom's core shell, with the other electrons relaxed and the nuclei held, as in the main line of an X-ray photoelectron spectrum (XPS). It counts from the Fermi level. For a shift from a gas, the clean face's work function is added. A shift is this line less the other, so that a positive one is a higher binding energy. Its initial-state part is the change in the depth of the shell's Kohn–Sham level without a hole, and its final-state part is the rest, which is negative where the hole is better screened. Satellites, multiplets and vibrations are left out.", "method": "Plane-wave PAW DFT in VASP 6.6.1, in r²SCAN, RPBE and PBEsol, all on that one structure, with a cutoff of 450 eV, real-space projectors, Gaussian smearing of 0.15 eV, a Γ-centred 3×3 mesh, and the Coulomb kernel cut off across the vacuum. The PAW files are Ta_pv, N_GW, C and H. Each energy is the difference of two self-consistent total energies, with and without the hole (ΔSCF). The hole is spherical and has no spin, and the rest of the core is frozen. The runs have no spin. The electron goes to the Fermi level. Our own classical correction, for a charge and its mirror image with the calculated dipole, takes out the repulsion of the hole's periodic images. Charges are Bader's, from critic2, and count the hole's own. They're only a rough guide to a shift, since a hole makes its atom's basin swell, and the border between two atoms of one element moves easily. So a species' gain of Bader electrons overstates what the hole draws from the slab, most of all where its atom is bonded to the surface. A bond here is a distance within about 0.4 Å of the sum of two covalent radii.", "scale": "The calculation gives only differences, so each functional is made to match one measured line of each element, which no shift depends on: C 1s at 290.84 eV in CH4 gas (as given by Wang and Chong, 2025); Ta 4f7/2 at 21.6 eV from the Fermi level in tantalum (as given by the X-Ray Data Booklet); N 1s at 405.52 eV in NH3 gas (as given by Jana and Herbert, 2023).", "known_errors": "Our lab check was on faces of metals, clean and with atoms or small molecules. r²SCAN missed 19 measured shifts of the substrate's own top atoms by 0.07 eV on average, or 20% of their mean size (RPBE by 0.06 eV and PBEsol by 0.06 eV), and by 0.1 at most, and had the right sign in 15 of the 15 of 0.2 eV or more. It missed 34 binding energies by 0.20 eV on average, or 0.05% (RPBE by 0.26 eV and PBEsol by 0.27 eV), and by 0.7 at most. In a change of those from one species or surface to another it missed by 0.29 eV, or 23% of the changes' mean size. That met our own marks. It had no case like this one, with such a species on this sort of substrate, so these values' errors may be larger. The scale of Ta is set in a metallic crystal, and carries over to other materials less well. On such scales r²SCAN's binding energies of gases were off from measurements by -0.1 to +0.1 eV for Sn, -1.2 to -0.3 eV for Ti, -1.1 to -0.3 eV for Cr, +0.3 to +0.4 eV for Fe and +0.2 to +0.9 eV for Co (at most 0.3%), and no other element was tested. A distance between such a line and another element's has that error too, and shifts between like compounds should be surer. On the molecules by which we chose the PAW files, r²SCAN's shifts differed on average from those of all-electron PySCF, whose whole core relaxes, by 0.05 eV for C (1%; 10 molecules; 0.03 eV in the final-state part alone), 0.19 eV for Ta (6%; 3 molecules; 0.07 eV in the final-state part alone) and 0.04 eV for N (1%; 8 molecules; 0.02 eV in the final-state part alone). In tests on Al, Cu or Ru, a line moved by 0.02 eV on average and 0.07 at most with the holes twice as far apart, at the same coverage (6 holes, in PBEsol); by 0.01 eV on average and 0.02 at most with a finer k-mesh (6 holes, in PBEsol); by 0.04 eV on average and 0.14 at most with a cutoff of 600 eV and exact projectors (6 holes, in r²SCAN). At the top of a tall species the holes' distance moved one by 0.11 eV. No thicker slab of a metal was tested. No shift of a surface species from a free molecule was checked against measurements, and such a one also has the error of the face's vacuum level. The lines are for this coverage, and include the field of the species in the other cells. In three PBEsol tests outside metals, a quarter of the coverage moved a line by 0.14 to 0.37 eV, or 14 to 27% of the species' change to the vacuum level. A line also depends on its structure: bonds 0.02 Å shorter moved one molecule's Hf 4f by 0.22 eV.", "substrate": {"about": "Its own lines are of a hole in a supercell of 128 atoms of the bulk crystal, at the slab's calculated lattice. The scales' crystals have lattices of their own, so even a pure metal's line can differ a little from the one that sets its scale.", "doubt": "Ta's levels in the clean slab's middle lie 0.8 eV higher than the bulk's, from the Fermi level in r²SCAN. So the slab is probably too thin, or too distorted, and its lines and shifts may be off by as much.", "binding_energy_eV": {"Ta 4f7/2": {"r²SCAN": 24.02, "RPBE": 23.92, "PBEsol": 23.89}, "N 1s": {"r²SCAN": 398.42, "RPBE": 398.45, "PBEsol": 398.64}}, "clean_face's_work_function_eV": {"r²SCAN": 3.28, "RPBE": 3.18, "PBEsol": 3.49}, "work_function_with_the_species_in_r²SCAN_eV": 3.52}, "lines": [{"line": "C 1s", "atom": "C1", "which_is": "C in C2H4, bonded to 2 H and C, and to Ta of the surface", "atoms_like_it_with_itself": 2, "bond_lengths_ang": {"H": [1.1, 1.1], "C": [1.55], "surface Ta": [2.21]}, "height_over_the_clean_face's_outermost_heavy_atom_ang": 1.6, "binding_energy_eV": {"r²SCAN": 283.18, "RPBE": 283.21, "PBEsol": 283.23}, "shifts": [{"from": "free C2H4's C bonded to 2 H and C", "eV": {"r²SCAN": -4.37, "RPBE": -4.41, "PBEsol": -4.21}, "initial-state_part_in_r²SCAN_eV": -1.29, "final-state_part_in_r²SCAN_eV": -3.08}], "in_r²SCAN": {"bader_charge_without_and_with_the_hole_e": [-0.33, -1.14], "species'_gain_of_bader_electrons_with_the_hole": 0.59, "correction_for_the_hole's_images_already_included_eV": -0.02}}, {"line": "Ta 4f7/2", "atom": "Ta2", "which_is": "surface Ta bonded to 5 N, and to C of the species", "atoms_like_it_with_itself": 2, "bond_lengths_ang": {"N": [2.19, 2.21, 2.23, 2.33, 2.41], "species C": [2.21]}, "height_over_the_clean_face's_outermost_heavy_atom_ang": -0.5, "binding_energy_eV": {"r²SCAN": 23.66, "RPBE": 23.49, "PBEsol": 23.45}, "shifts": [{"from": "the substrate's own line", "eV": {"r²SCAN": -0.36, "RPBE": -0.42, "PBEsol": -0.45}, "initial-state_part_in_r²SCAN_eV": -0.48, "final-state_part_in_r²SCAN_eV": 0.12}], "in_r²SCAN": {"bader_charge_without_and_with_the_hole_e": [1.95, 1.42], "correction_for_the_hole's_images_already_included_eV": 0.0}}], "agreement_of_the_functionals": {"shifts_whose_sign_they_agree_on": 2, "shifts_whose_sign_they_disagree_on": 0, "their_mean_span": "0.15 eV, or 6% of the shifts' mean size"}, "clean_face's_top_atoms'_binding_energies_in_r²SCAN_eV": ["Ta bonded to 5 N, 0.7 Å deep: 23.85"], "structure": {"about": "In Å, with z along the outward normal. The atoms with lines are numbered, and the rest of the species and the slab's nearest atoms follow.", "cell_ang": [[12.409, 0.0, 0.0], [0.0, 12.409, 0.0], [0.0, 0.0, 18.0]], "atoms": ["C1 0.00 0.00 0.00", "Ta2 0.18 0.66 -2.10", "C 0.00 -1.55 0.00", "H -0.93 -1.95 0.43", "H 0.81 -1.96 0.61", "H 0.82 0.40 0.61", "H -0.92 0.41 0.44", "N 1.83 -0.78 -1.95", "Ta 0.18 -2.21 -2.10", "N 1.63 2.33 -1.99", "N -1.52 -0.78 -2.28", "N -1.44 2.32 -2.19", "N 0.14 0.92 -4.50", "Ta 1.50 -0.78 -4.22", "Ta 3.16 0.81 -2.36", "Ta -1.29 -0.78 -4.44", "Ta 1.81 2.31 -4.34", "N -1.44 -3.88 -2.19", "Ta -3.11 0.88 -2.34", "N 1.63 -3.88 -1.99", "Ta -1.55 2.29 -4.43", "Ta 0.25 3.99 -2.32", "Ta -3.11 -2.43 -2.34"]}, "run_times": ["the ground state of a slab in VASP, in PBEsol and then RPBE and then r²SCAN (102 atoms): 1,809 s on 16 vCPUs (Intel Xeon).", "a core hole of a slab in VASP, in PBEsol and then RPBE and then r²SCAN, 2 runs (102 atoms): 2,103 to 2,224 s each on 16 vCPUs (AMD EPYC, Intel Xeon)."]}